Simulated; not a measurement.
{"formula": "MnSn2O6", "space_group": "P4_2/mnm", "property": "electric field gradients and quadrupole couplings", "method": {"name": "r²SCAN+U (U = 1.7 eV on Mn)", "program": "dft", "known_error": "In our tests on 74 crystals, none a known magnet or with a U, 83 quadrupole couplings lay typically 10% from the measured ones, but small ones can be far off, and in four salts with nearly degenerate d orbitals Fe's Mössbauer splittings were mostly 1.6 to 3 times too large."}, "notes": ["The gradients are for atoms at rest. Vzz is the tensor's principal value of largest size. A coupling is the size of eQVzz/h, for the isotope's tabulated quadrupole moment Q (Stone, IAEA, INDC(NDS)-0833, 2021). A site's number counts its element's sites in the structure's order.", "Spin–orbit coupling is left out, which can move the gradients at and beside Sn. In our tests it moved some heavy elements' by next to nothing, and Bi's in Bi₂Se₃ by over half.", "The gradients are those of the magnetic state, whose order, uneven filling of the orbitals or slight distortion can give a site a gradient or an asymmetry that the structure's symmetry forbids. Where it makes a site's atoms differ, the largest is given. An NQR line leaves out the hyperfine field of that order, which would split it.", "The remaining notes are on the crystal's structure and ground state.", "In our tests on oxides, the gap in r²SCAN with a U missed measured ones by 0.5 eV on average, and was about as often too wide as too narrow.", "r²SCAN+U can choose the wrong magnetic order, or give one to a crystal that really has none."], "caution": "Some of these results are doubtful; see the notes after them.", "values": {"sites": {"Mn": {"Vzz_1e21_V_per_m2": 0.91, "asymmetry": 0.64, "Vzz_axis": "at right angles to c", "isotope": "55Mn", "quadrupole_coupling_size_MHz": 7.28, "highest_NQR_line_MHz": 2.04}, "Sn": {"Vzz_1e21_V_per_m2": 5.04, "asymmetry": 0.84}, "O1": {"Vzz_1e21_V_per_m2": -12.2, "asymmetry": 0.44, "isotope": "17O", "quadrupole_coupling_size_MHz": 7.54, "highest_NQR_line_MHz": 2.18}, "O2": {"Vzz_1e21_V_per_m2": -10.8, "asymmetry": 0.31, "isotope": "17O", "quadrupole_coupling_size_MHz": 6.67, "highest_NQR_line_MHz": 1.96}}}, "structure": {"cell": {"a": 4.641, "c": 9.306}, "sites": [["Mn", "2a", 0, 0, 0], ["Sn", "4e", 0, 0, 0.3339], ["O", "4f", 0.2928, 0.2928, 0], ["O", "8j", 0.3123, 0.3123, 0.3425]], "relaxed_in": "r²SCAN+U (U = 1.7 eV on Mn)", "starting_structure": "a calculated one from the Alexandria database"}, "ground_state": {"method": "r²SCAN+U", "program": "dft", "energy_above_hull_meV_per_atom": 40, "magnetic_order": "ferromagnetic"}, "notes_on_the_results": {"notes": ["By Löwdin's projections, Mn's d orbitals hold 4.90 electrons, and dxy + dx²−y² − (dxz + dyz)/2 − dz² is −0.02, with z along the axis of Vzz. These counts move charge from anions to cations, so they compare only between sites with like neighbours, and to about 0.03 electron. A positive imbalance makes Vzz more positive, but uneven p orbitals, which aren't counted, often outweigh it.", "Where the asymmetry is near 1, Vzz's sign and axis say little."]}, "run_times": {"this_property": ["r²SCAN+U single point with electric field gradients (18 atoms, 256 k-points, spin-polarised): 18 s on 16 vCPUs (AMD EPYC).", "r²SCAN+U single point (18 atoms, 256 k-points, spin-polarised): 19 s on 16 vCPUs (AMD EPYC).", "Together these used 9.9 vCPU-minutes."]}}